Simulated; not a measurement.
{"material": "amorphous Sr₀.₉Ga₀.₁O₁.₀₅ on GaN", "family": "amorphous insulators on GaN and silicon carbide", "design": {"channel": "GaN", "host": "Sr", "guest": "Ga", "share": 0.1, "nitrogen": 0}, "what": "one cell of amorphous Sr₀.₉Ga₀.₁O₁.₀₅", "formula": "Ga6Sr49O58", "method": "Quenched from the melt with the learned potential PET-MAD, which also gave the vibrations, and relaxed with its cell in r²SCAN (our DFT code). The gap with vibrations is from one snapshot, so its difference from the gap at rest is noisy. A gap is at Γ. It passes over one filled level for every 20 anions, and up to as many empty ones that are spread over fewer than ten atoms. Our DFT code is version 0.2.0, and VASP is version 6.6.1, in our patched build r10. PET-MAD gives forces in two ways, as the gradient of its energy and by a quicker direct prediction, which needn't agree with it. This cell was quenched with the gradient, and the glasses in the method's own check against measurements with the direct forces. The optical permittivity is from r²SCAN in VASP.", "check_against_measurements": {"summary": "Barriers for holes were compared with 18 photoemission values from three groups, mostly of simple oxides on GaN. A change of insulator within one group's values was 0.63 eV off, against 1.03 eV for predicting no change, but among the metal oxides alone it was hardly better than predicting no change. Barriers for electrons failed the same check (1.6 eV off, no better than no change), and oxynitrides, the interface's own dipole and the other properties are unchecked.", "properties": {"barrier for holes": {"bar": "missed, with an error in a change of 0.63 eV, where 0.5 was allowed and predicting no change gives 1.03", "least_change_taken_as_resolved": "0.65 eV"}}, "failed": {"barrier for electrons": "an error in a change of 1.63 eV, against a bar of 0.50 and 1.60 for predicting no change"}}, "known_limit": "Against 12 measured cases on GaN and SiC, ten of this method's conduction edges were within about 0.8 eV, as often high as low. MgO's was about 3 eV too low, and that of an oxide of Al and Ti 1.5 eV too high. So a change in the barrier for electrons between insulators was no better than predicting none.", "caveats": ["By our own rule, a cell is partly crystallised if its cations' strongest Bragg peak is over half a perfect crystal's. Glassy ones have 0.15 to 0.4 of it, and some lie between.", "The hybrid's gaps of these glasses can miss those of real films by about 2 eV either way. Silica's is 9.9 eV against a measured 8.9 (Afanas'ev and Stesmans, 2000), and MgO's barriers on GaN are 2.3 eV for holes and 0.1 for electrons, against a measured 1.2 and 2.8 (Supardan and colleagues, 2019)."], "quench_ps": 13.8, "partly_crystallised": false, "density_g_cm3": 4.556, "optical_permittivity_zz": 3.369, "gap_ev": {"r2scan": 2.683, "hse06": 3.625, "dielectric_dependent_pbe0": 4.743, "dielectric_dependent_pbe0_with_vibrations": 4.626}, "cations": {"Ga": {"anions_around": 4.0, "median_bond_angstrom": 1.863}, "Sr": {"anions_around": 5.429, "median_bond_angstrom": 2.54}}, "largest_force_left_ev_angstrom": 0.029, "structure_from_learned_potential": {"lattice_angstrom": [[12.774, 0.0, 0.0], [0.0, 12.774, 0.0], [0.0, 0.0, 12.774]], "sites_fractional": [["Sr", 0.9602, 0.8678, 0.0257], ["Ga", 0.1998, 0.3719, 0.5888], ["Sr", 0.3942, 0.9014, 0.5388], ["O", 0.949, 0.7544, 0.1942], ["O", 0.9089, 0.8399, 0.8521], ["O", 0.1245, 0.3103, 0.9072], ["Sr", 0.8958, 0.0219, 0.5025], ["Sr", 0.5837, 0.6428, 0.7827], ["O", 0.1163, 0.9293, 0.274], ["Sr", 0.8868, 0.6548, 0.8538], ["O", 0.3112, 0.0615, 0.0397], ["Sr", 0.3668, 0.3753, 0.4052], ["Sr", 0.2781, 0.5912, 0.215], ["Sr", 0.9749, 0.3478, 0.7939], ["Sr", 0.9626, 0.015, 0.7911], ["O", 0.5367, 0.1662, 0.7505], ["O", 0.468, 0.2852, 0.2685], ["O", 0.5171, 0.7872, 0.4572], ["O", 0.9561, 0.1843, 0.6848], ["Sr", 0.0048, 0.5869, 0.2918], ["O", 0.1623, 0.0535, 0.8053], ["O", 0.4334, 0.8449, 0.1662], ["Sr", 0.0862, 0.3253, 0.3017], ["O", 0.6523, 0.0578, 0.2565], ["Sr", 0.519, 0.729, 0.2814], ["O", 0.2917, 0.4798, 0.5643], ["O", 0.2243, 0.5054, 0.8466], ["O", 0.8102, 0.3881, 0.6471], ["Sr", 0.4377, 0.4184, 0.6898], ["Sr", 0.575, 0.4644, 0.246], ["O", 0.5746, 0.6169, 0.1424], ["O", 0.4188, 0.5482, 0.3364], ["Sr", 0.4013, 0.1556, 0.6207], ["Sr", 0.545, 0.9811, 0.0992], ["Sr", 0.6549, 0.4375, 0.5389], ["O", 0.1585, 0.7075, 0.2973], ["O", 0.1423, 0.7973, 0.0716], ["Sr", 0.1486, 0.1317, 0.9709], ["Sr", 0.3521, 0.2243, 0.1183], ["Sr", 0.7168, 0.8747, 0.8816], ["Ga", 0.8028, 0.4692, 0.3465], ["Ga", 0.2492, 0.3595, 0.8495], ["Sr", 0.9131, 0.7937, 0.6478], ["O", 0.5902, 0.8276, 0.7195], ["O", 0.6219, 0.3844, 0.0718], ["Sr", 0.8441, 0.7793, 0.3626], ["Sr", 0.2472, 0.6831, 0.9259], ["Ga", 0.7511, 0.9535, 0.2102], ["O", 0.5221, 0.9141, 0.9229], ["Sr", 0.6344, 0.9409, 0.4126], ["Sr", 0.8113, 0.1856, 0.329], ["Sr", 0.6239, 0.0111, 0.6705], ["O", 0.8387, 0.2165, 0.1477], ["O", 0.4892, 0.3162, 0.5358], ["O", 0.9859, 0.0491, 0.0052], ["Sr", 0.7622, 0.2057, 0.7032], ["Sr", 0.622, 0.228, 0.1675], ["O", 0.6891, 0.825, 0.2512], ["Sr", 0.1249, 0.81, 0.4574], ["Sr", 0.0976, 0.4669, 0.0071], ["O", 0.6988, 0.6899, 0.9377], ["Sr", 0.1762, 0.0988, 0.3867], ["O", 0.9233, 0.4822, 0.9342], ["O", 0.2499, 0.0294, 0.5466], ["O", 0.0112, 0.6494, 0.7169], ["O", 0.1715, 0.1839, 0.2102], ["O", 0.3957, 0.955, 0.727], ["Sr", 0.8124, 0.1207, 0.9826], ["O", 0.9759, 0.7011, 0.4688], ["Sr", 0.9413, 0.2973, 0.531], ["O", 0.7801, 0.2876, 0.8823], ["Sr", 0.4922, 0.7359, 0.0228], ["Sr", 0.2698, 0.9227, 0.1451], ["O", 0.0682, 0.415, 0.6271], ["Sr", 0.3952, 0.634, 0.5073], ["Sr", 0.6609, 0.7132, 0.562], ["O", 0.8205, 0.5219, 0.2131], ["O", 0.7746, 0.8678, 0.5202], ["Sr", 0.5772, 0.1983, 0.4235], ["O", 0.7721, 0.6303, 0.7009], ["Sr", 0.7467, 0.6755, 0.1205], ["Ga", 0.0881, 0.7971, 0.2096], ["O", 0.2566, 0.7544, 0.5806], ["Sr", 0.9989, 0.0778, 0.2004], ["O", 0.7581, 0.9466, 0.0661], ["Sr", 0.205, 0.9065, 0.6991], ["O", 0.362, 0.3191, 0.9316], ["O", 0.9915, 0.1648, 0.3901], ["O", 0.406, 0.7328, 0.8417], ["O", 0.5607, 0.4577, 0.8305], ["Sr", 0.9114, 0.5522, 0.5769], ["O", 0.5118, 0.0466, 0.5117], ["O", 0.2636, 0.3022, 0.7081], ["Sr", 0.748, 0.4624, 0.8132], ["O", 0.5278, 0.1525, 0.0325], ["O", 0.5344, 0.5659, 0.6113], ["O", 0.0289, 0.9377, 0.6149], ["O", 0.7463, 0.1413, 0.5126], ["Sr", 0.1372, 0.1475, 0.6528], ["O", 0.9367, 0.4308, 0.3925], ["O", 0.1272, 0.4745, 0.1944], ["Ga", 0.4704, 0.8552, 0.799], ["O", 0.1982, 0.2809, 0.4748], ["O", 0.7705, 0.039, 0.7961], ["Sr", 0.4123, 0.0776, 0.8838], ["O", 0.8581, 0.9803, 0.3031], ["Sr", 0.8133, 0.3889, 0.0665], ["O", 0.3468, 0.6083, 0.0464], ["Sr", 0.4751, 0.478, 0.9968], ["O", 0.749, 0.5734, 0.436], ["Sr", 0.5807, 0.2742, 0.9], ["Sr", 0.174, 0.5934, 0.6741], ["O", 0.7069, 0.3563, 0.3557]]}, "structure_after_r2scan": {"lattice_angstrom": [[12.587, -0.162, -0.316], [-0.162, 12.885, -0.033], [-0.316, -0.033, 12.684]], "sites_fractional": [["Sr", 0.9291, 0.8786, 0.0403], ["Ga", 0.1982, 0.3764, 0.5968], ["Sr", 0.3929, 0.9033, 0.53], ["O", 0.9419, 0.7586, 0.2001], ["O", 0.9106, 0.8404, 0.8612], ["O", 0.1535, 0.3002, 0.9174], ["Sr", 0.9009, 0.0199, 0.5051], ["Sr", 0.6181, 0.6351, 0.7833], ["O", 0.1066, 0.9394, 0.3078], ["Sr", 0.9127, 0.655, 0.8638], ["O", 0.3436, 0.0619, 0.0638], ["Sr", 0.3556, 0.3834, 0.4018], ["Sr", 0.2714, 0.613, 0.2087], ["Sr", 0.9902, 0.3268, 0.8072], ["Sr", 0.9581, 0.01, 0.8004], ["O", 0.5498, 0.1681, 0.7385], ["O", 0.459, 0.2911, 0.2593], ["O", 0.5215, 0.7896, 0.4544], ["O", 0.9611, 0.1745, 0.682], ["Sr", 0.0044, 0.5896, 0.2827], ["O", 0.1734, 0.0285, 0.8261], ["O", 0.4038, 0.8285, 0.1688], ["Sr", 0.0747, 0.326, 0.2933], ["O", 0.6417, 0.0545, 0.253], ["Sr", 0.5151, 0.7259, 0.2775], ["O", 0.2933, 0.4841, 0.5724], ["O", 0.3097, 0.4717, 0.8372], ["O", 0.8108, 0.3797, 0.633], ["Sr", 0.4429, 0.4198, 0.6873], ["Sr", 0.5629, 0.4599, 0.2343], ["O", 0.5302, 0.6116, 0.1106], ["O", 0.4185, 0.5513, 0.3318], ["Sr", 0.4042, 0.1579, 0.6132], ["Sr", 0.5284, 0.9711, 0.097], ["Sr", 0.652, 0.4348, 0.529], ["O", 0.1551, 0.7205, 0.296], ["O", 0.1197, 0.8669, 0.0936], ["Sr", 0.1514, 0.1136, 0.9859], ["Sr", 0.3324, 0.2353, 0.1229], ["Sr", 0.7106, 0.8669, 0.8842], ["Ga", 0.7981, 0.4679, 0.3394], ["Ga", 0.2763, 0.3317, 0.8471], ["Sr", 0.931, 0.7878, 0.6558], ["O", 0.5785, 0.8102, 0.7271], ["O", 0.619, 0.381, 0.0658], ["Sr", 0.8413, 0.7757, 0.3645], ["Sr", 0.1694, 0.7813, 0.9305], ["Ga", 0.7391, 0.951, 0.2115], ["O", 0.5104, 0.885, 0.9287], ["Sr", 0.642, 0.9485, 0.4188], ["Sr", 0.8045, 0.1854, 0.3302], ["Sr", 0.61, 0.0028, 0.6756], ["O", 0.8345, 0.2209, 0.149], ["O", 0.4853, 0.3174, 0.5253], ["O", 0.9724, 0.0567, 0.0014], ["Sr", 0.7625, 0.1971, 0.6922], ["Sr", 0.6177, 0.223, 0.1571], ["O", 0.6792, 0.8221, 0.2504], ["Sr", 0.1261, 0.8122, 0.4651], ["Sr", 0.1327, 0.4818, 0.9986], ["O", 0.7369, 0.6802, 0.9341], ["Sr", 0.168, 0.1084, 0.3959], ["O", 0.9459, 0.4758, 0.9253], ["O", 0.2523, 0.0307, 0.5462], ["O", 0.0827, 0.7058, 0.7736], ["O", 0.1672, 0.1751, 0.2074], ["O", 0.4123, 0.9631, 0.7205], ["Sr", 0.7881, 0.1176, 0.9786], ["O", 0.9767, 0.698, 0.4778], ["Sr", 0.9535, 0.2948, 0.5331], ["O", 0.7925, 0.2849, 0.8753], ["Sr", 0.4164, 0.7305, 0.0112], ["Sr", 0.2702, 0.9495, 0.1876], ["O", 0.0693, 0.4145, 0.6445], ["Sr", 0.3979, 0.6347, 0.505], ["Sr", 0.667, 0.7105, 0.5571], ["O", 0.8102, 0.5251, 0.2071], ["O", 0.7842, 0.862, 0.5249], ["Sr", 0.5688, 0.1988, 0.4137], ["O", 0.803, 0.6278, 0.6979], ["Sr", 0.7215, 0.6706, 0.1142], ["Ga", 0.0772, 0.8189, 0.2241], ["O", 0.272, 0.756, 0.5752], ["Sr", 0.9876, 0.0796, 0.2004], ["O", 0.7485, 0.9398, 0.0685], ["Sr", 0.2159, 0.8906, 0.7047], ["O", 0.3881, 0.2788, 0.9303], ["O", 0.9862, 0.1688, 0.3873], ["O", 0.337, 0.7642, 0.8236], ["O", 0.5804, 0.4563, 0.8258], ["Sr", 0.9204, 0.542, 0.5653], ["O", 0.5087, 0.0482, 0.5018], ["O", 0.2678, 0.2846, 0.7016], ["Sr", 0.7726, 0.4535, 0.7998], ["O", 0.584, 0.1258, 0.0043], ["O", 0.5447, 0.5659, 0.6101], ["O", 0.0364, 0.9389, 0.6215], ["O", 0.7425, 0.1295, 0.5036], ["Sr", 0.1423, 0.1229, 0.6675], ["O", 0.9352, 0.4319, 0.3884], ["O", 0.1322, 0.4762, 0.1956], ["Ga", 0.4554, 0.8467, 0.7948], ["O", 0.1841, 0.2962, 0.472], ["O", 0.7651, 0.0302, 0.7954], ["Sr", 0.4214, 0.08, 0.8873], ["O", 0.8509, 0.9802, 0.3054], ["Sr", 0.82, 0.3886, 0.061], ["O", 0.2425, 0.6388, 0.023], ["Sr", 0.4748, 0.4703, 0.974], ["O", 0.7488, 0.5718, 0.4295], ["Sr", 0.5924, 0.2732, 0.8896], ["Sr", 0.2325, 0.6156, 0.7187], ["O", 0.6988, 0.356, 0.3467]]}, "run_times": ["r²SCAN and HSE06 on the channel's crystal in our DFT code (4 atoms): 11 s on 16 vCPUs (Intel Xeon).", "melt and quench of the insulator on the channel with PET-MAD, 10 runs (290 atoms): 1,496 to 3,274 s each on 16 vCPUs (AMD EPYC).", "r²SCAN relaxation of the stack in our DFT code, 10 runs (380 atoms): 614 to 1,552 s each on 16 vCPUs (Intel Xeon).", "melt, quench and vibrations of the glass with PET-MAD, on its energy's gradient, 6 runs (113 atoms): 4,533 to 4,594 s each on 4 vCPUs (AMD EPYC).", "r²SCAN relaxation of the glass in our DFT code, 6 runs (113 atoms): 132 to 461 s each on 16 vCPUs (AMD EPYC).", "levels of the glass in our DFT code, once with HSE06 and twice with dielectric-dependent PBE0, 6 runs (113 atoms): 362 to 611 s each on 16 vCPUs (AMD EPYC)."]}